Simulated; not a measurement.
{"molecule": "VCl3(NiPr2)", "what": "The cross section and rate for the ionisation of trichloro(diisopropylamido)vanadium by electrons, with its polarisability, in the gas", "formula": "C6H14Cl3NV", "ligands": {"NiPr2": "diisopropylamido"}, "about": "Each species is calculated as one molecule in vacuum, in its lowest form found. Molecules are chosen to fill series, and some have never been made.", "series": ["The ions of MCl3(NiPr2), in the gas", "The ions of VCl3X, in the gas"], "method": {"structure": "The lowest form found of the neutral, a doublet, from starts that the learned potential OrbMol-v2 proposed. It was relaxed in ωB97X-D3(BJ), in PySCF.", "cross_section": "The binary-encounter-Bethe (BEB) model of Kim and Rudd (Phys. Rev. A 50, 3954), a formula with no fitted constant, on the binding and kinetic energies of Hartree–Fock orbitals from PySCF 2.15.1. Those are in def2-TZVP. The level with the largest share (33%) of the orbital that ωB97X-D3(BJ)'s ion lacks is moved to ωB97M-V's vertical ionisation energy, as is any that lies above that, and the others keep Hartree–Fock's energies, which are often too deep. The rates depend strongly on those levels, so they're rougher than the peak. It's the total over all the ions that a collision gives, but leaves out excitation followed by autoionisation. Orbitals of like energies are listed together. Atoms beyond Ne have that basis uncontracted, and SBKJC core potentials, after Huo and Kim (Chem. Phys. Lett. 319, 576). Ionisation from those cores is left out.", "on_G₀W₀'s_levels": "The same sum, on ωB97X-D3(BJ)'s orbitals in that basis, with their binding energies from PySCF's G₀W₀ (density-fitted, by analytic continuation), and with no level moved. Each estimates a band of the photoelectron spectrum, without spin–orbit coupling, though beyond about 20 eV a real band often breaks up into satellites. Levels that DFT puts deeper than 40 eV only keep DFT's energies, and are marked so. A level's make-up is Löwdin's, in the free atoms' orbitals. Each spin has levels of its own, which only roughly stand for the ion's multiplets.", "dipole_and_polarisability": "ωB97M-V without its VV10 term, in PySCF, with all electrons in x2c-TZVPPall and diffuse functions. The polarisability is the electronic part alone, from the dipole in small static fields."}, "checks_against_measurements": ["On 1 measured peak cross section of a transition metal's compound, BEB on Hartree–Fock's levels is off by 0.30 Å² (2.0%), but that is too few to judge. BEB on G₀W₀'s levels is off by 9.7%.", "The rates, and the cross sections away from the peak, aren't checked.", "On 23 measured first photoelectron bands of transition metals' compounds (mostly closed shells), G₀W₀ is off by a mean of 0.25 eV (2.6%) and at most 0.7 eV, which passes the limit of 5% that was set beforehand. Their deeper levels aren't checked.", "On 16 measured polarisabilities (of hydrides, halides, three metallocenes and OsO4), ωB97M-V is off by a mean of 0.31 Å³ (3.6%), which passes the limit of 6% that was set beforehand, as do its trends. It had no case like this one, so this counts as unchecked."], "doubts": ["Some of these results are doubtful; see the notes after them."], "vertical_ionisation_energy_eV": {"ωB97M-V": 8.54, "PBE0-D3(BJ)": 8.27, "r²SCAN-D4": 7.73, "B2GP-PLYP-D3(BJ)": 7.82}, "Hartree–Fock_orbitals_[binding_eV,kinetic_eV,electrons]": [[10.1, 51.0, 1], [11.1, 42.9, 1], [11.9, 24.3, 2], [12.0, 36.9, 1, "moved to the ionisation energy"], [12.2, 26.8, 1], [12.3, 30.1, 1], [12.7, 27.3, 3], [13.0, 24.7, 2], [13.2, 35.9, 2], [13.4, 26.4, 2], [13.8, 33.7, 5], [13.9, 32.2, 2], [14.2, 32.7, 2], [14.4, 29.3, 3], [14.5, 33.8, 2], [15.2, 28.0, 5], [15.2, 31.6, 1], [15.9, 28.3, 2], [16.4, 31.6, 2], [16.8, 27.8, 1], [16.8, 31.4, 2], [17.2, 79.1, 1], [17.3, 31.4, 1], [17.9, 32.4, 1], [18.3, 59.2, 1], [18.9, 28.7, 1], [19.1, 39.5, 1], [21.2, 37.9, 2], [23.2, 35.9, 2], [26.0, 35.0, 4], [27.5, 41.7, 2], [29.0, 16.0, 6], [29.7, 36.3, 2], [33.9, 46.2, 2], [57.3, 74.9, 1], [59.7, 75.4, 3], [60.7, 75.3, 1], [62.1, 75.9, 1], [91.8, 41.5, 1], [93.7, 41.6, 1], [306.3, 435.9, 12], [424.6, 601.9, 2]], "BEB_cross_section_Å²": {"10 eV": 0.13, "12 eV": 0.448, "15 eV": 2.53, "20 eV": 8.87, "30 eV": 18.3, "50 eV": 26.5, "70 eV": 28.5, "100 eV": 27.9, "200 eV": 22.4, "500 eV": 13.2, "1000 eV": 8.02}, "its_peak": {"eV": 77, "Å²": 28.6}, "BEB_rate_coefficient_for_Maxwellian_electrons_m³_per_s": {"kT = 2 eV": {"value": 4.3e-16, "with_the_methods'_highest_and_lowest_ionisation_energies": [4.3e-16, 5.4e-16]}, "kT = 3 eV": {"value": 4.1e-15, "with_the_methods'_highest_and_lowest_ionisation_energies": [4.1e-15, 4.5e-15]}, "kT = 5 eV": {"value": 3.1e-14, "with_the_methods'_highest_and_lowest_ionisation_energies": [3.1e-14, 3.2e-14]}, "kT = 10 eV": {"value": 1.8e-13, "with_the_methods'_highest_and_lowest_ionisation_energies": [1.8e-13, 1.8e-13]}}, "on_G₀W₀'s_levels": {"G₀W₀_levels_[binding_eV,kinetic_eV,electrons,make-up]": [[9.0, 92.1, 1, "50% Cl 3p, 44% V 3d"], [9.5, 52.1, 1, "35% N 2p, 33% Cl 3p"], [9.8, 45.7, 1, "44% N 2p, 29% Cl 3p"], [10.9, 24.6, 2, "99% Cl 3p"], [11.2, 28.6, 2, "78% Cl 3p"], [11.6, 28.8, 3, "74% Cl 3p"], [11.8, 24.8, 2, "85% Cl 3p"], [12.1, 39.6, 3, "33% C 2p, 24% H 1s"], [12.2, 27.9, 1, "80% Cl 3p"], [12.4, 34.3, 2, "68% Cl 3p"], [12.7, 32.4, 1, "35% C 2p, 27% Cl 3p"], [12.7, 35.2, 2, "50% C 2p, 24% Cl 3p"], [12.7, 36.3, 4, "65% Cl 3p"], [12.8, 45.7, 1, "41% Cl 3p, 26% V 3d"], [13.0, 29.1, 1, "66% Cl 3p"], [13.3, 36.6, 1, "42% C 2p, 25% H 1s"], [13.3, 42.0, 1, "37% C 2p, 24% H 1s"], [13.4, 31.9, 2, "60% C 2p, 33% H 1s"], [14.0, 32.3, 2, "45% C 2p, 30% H 1s"], [14.3, 28.0, 4, "60% C 2p, 36% H 1s"], [14.8, 29.1, 2, "70% C 2p, 26% H 1s"], [15.1, 32.4, 2, "52% C 2p, 27% H 1s"], [15.6, 28.3, 1, "64% C 2p, 26% H 1s"], [15.6, 30.5, 3, "58% C 2p, 20% H 1s"], [16.3, 33.8, 2, "57% C 2p"], [17.3, 29.6, 2, "58% C 2p"], [18.8, 38.1, 2, "34% C 2p, 27% H 1s"], [20.6, 36.6, 2, "29% C 2s, 27% H 1s"], [23.0, 35.9, 4, "48% C 2s, 32% H 1s"], [23.8, 42.8, 2, "39% C 2s, 22% H 1s"], [24.2, 16.2, 6, "91% Cl 3s"], [25.7, 37.3, 2, "60% C 2s"], [28.5, 46.5, 2, "38% N 2s, 32% C 2s"], [49.2, 73.7, 1, "98% V 3p", "DFT's"], [50.3, 74.0, 2, "98% V 3p", "DFT's"], [51.4, 74.4, 3, "98% V 3p", "DFT's"], [78.3, 40.9, 2, "97% V 3s", "DFT's"], [280.4, 435.5, 12, "99% C 1s", "DFT's"], [393.5, 601.3, 2, "100% N 1s", "DFT's"]], "BEB_cross_section_Å²": {"10 eV": 0.0787, "12 eV": 0.674, "15 eV": 4.27, "20 eV": 11.9, "30 eV": 22.6, "50 eV": 31.3, "70 eV": 33.1, "100 eV": 32.1, "200 eV": 25.4, "500 eV": 14.9, "1000 eV": 9.0}, "its_peak": {"eV": 74, "Å²": 33.1}, "BEB_rate_coefficient_for_Maxwellian_electrons_m³_per_s": {"kT = 2 eV": 6.3e-16, "kT = 3 eV": 5.8e-15, "kT = 5 eV": 4.1e-14, "kT = 10 eV": 2.2e-13}, "agreement": "Its first level, at 8.95 eV, is 5% above ωB97M-V's vertical ionisation energy. Its peak is 16% above that on Hartree–Fock's levels, and its rate at kT = 3 eV is 42% above theirs."}, "in_ωB97M-V": {"dipole_moment_D": 5.24, "mean_polarisability_Å³": 24.5}, "atoms_in_ωB97X-D3(BJ)_Å": "V 0.000 0.000 0.000; Cl -0.413 -2.122 -0.256; Cl -1.457 1.094 -1.154; Cl 1.975 0.685 -0.606; C -0.817 2.630 2.128; C -1.011 1.164 2.515; C -2.458 0.695 2.363; N -0.107 0.304 1.735; C 0.920 -0.477 2.455; C 1.923 0.445 3.146; C 0.275 -1.504 3.384; H -1.439 3.274 2.768; H -1.110 2.798 1.081; H 0.234 2.931 2.246; H -0.722 1.048 3.572; H -2.558 -0.363 2.646; H -2.797 0.809 1.323; H -3.118 1.294 3.010; H 1.474 -1.040 1.681; H 2.730 -0.152 3.596; H 2.370 1.140 2.420; H 1.448 1.028 3.950; H 1.052 -2.136 3.839; H -0.414 -2.151 2.822; H -0.281 -1.016 4.200", "notes_on_the_results": {"doubts": ["In the reference determinant of B2GP-PLYP-D3(BJ), VCl3(NiPr2) is a mixture of spins (⟨S²⟩ is 1.44, against 0.75 for a pure doublet), which makes B2GP-PLYP-D3(BJ) less sure.", "In ωB97M-V, VCl3(NiPr2)⁺ at the neutral's structure is a mixture of spins (⟨S²⟩ is 0.18, against 0.00 for a pure singlet), and no energy is corrected for that."]}, "run_times": ["ωB97X-D3(BJ) relaxations of a neutral species, with its vibrations, and its single points in four functionals and with spin–orbit coupling, and its ions at that structure, its Hartree–Fock orbitals and its dipole in small fields, in PySCF (25 atoms): 3,767 s on 16 vCPUs (AMD EPYC).", "ωB97X-D3(BJ) single points of a neutral and its cation, with the neutral's Hartree–Fock orbitals and G0W0 levels, in PySCF (25 atoms): 1,589 s on 16 vCPUs (AMD EPYC)."]}